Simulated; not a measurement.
{"formula": "YNi2Sn", "space_group": "P6_3/mmc", "property": "optical response and colour of a metal", "method": {"name": "r²SCAN", "program": "dft", "known_error": "In our tests on 21 metals, its reflectance near 633 nm missed the measured one by 4 percentage points in the median, but by 19 to 28 in copper, TiN and AuAl₂, and in an earlier test by 38 in VN."}, "notes": ["The spectrum is that of independent particles, without local fields or spin–orbit coupling. The free electrons' damping isn't calculated, but taken as 0.1 eV. The transitions between bands are smeared by 0.1 eV, and their lifetimes, which would smooth peaks and dips, are left out.", "A reflectance is a flat surface's at normal incidence, and the colour is that of its mirror reflection in daylight. They and ε are means over polarisations. The film is free-standing and has that mean ε, and the sunlight is AM1.5G. The sphere is far smaller than the wavelength, and a value for a range is a mean over photon energy.", "The lowest plasmon is taken as the first energy at which ε₁ rises through zero with an ε₂ under 2, or under 5 if that zero is sharp. The strongest peak of energy loss can lie far higher. Over 8 eV ε₁ often grazes zero, so the plasmon can be many eV wide, and another zero could have counted. Its energy hasn't been tested against measurement."], "structure": {"cell": {"a": 4.314, "c": 8.735}, "sites": [["Y", "2c", "1/3", "2/3", 0.25], ["Ni", "4f", "1/3", "2/3", 0.578], ["Sn", "2a", 0, 0, 0]], "relaxed_in": "r²SCAN", "starting_structure": "a calculated one from the Alexandria database"}, "values": {"unscreened_plasma_energy_of_free_electrons_eV": 4.61, "least_unscreened_plasma_energy_over_polarisations_eV": 3.15, "polarisation_of_plasmon_and_onset": "across c", "lowest_plasmon_eV": 14.05, "interband_onset_eV": null, "reflectance_percent": {"450 nm": 37, "550 nm": 46, "633 nm": 52, "650 nm": 53}, "permittivity_at_633_nm": {"ε1": -3.3, "ε2": 12}, "interband_ε2": {"0.5 eV": 42, "0.75 eV": 38, "1 eV": 22, "1.25 eV": 20, "1.5 eV": 17, "2 eV": 12, "3 eV": 9.4, "5 eV": 9.1}, "plasmonic_quality_−ε1/ε2_at_633_nm": 0.27, "colour_CIELAB": {"L*": 74, "a*": 3, "b*": 10, "C*": 11}, "sunlight_absorbed_by_an_opaque_piece_percent": 43, "daylight_through_a_10_nm_film_percent": 40, "width_of_hyperbolic_range_eV": 0.0, "absorption_of_a_small_sphere_in_water_um2_per_um3": {"400 to 700 nm": 23, "700 to 1350 nm": 7.3}, "mean_interband_ε2_from_800_to_2500_nm": 28}, "ground_state": {"method": "r²SCAN", "program": "dft", "energy_above_hull_meV_per_atom": 30, "magnetic_order": "none"}, "notes_on_the_results": {"notes": ["The free electrons' plasma energy is 4.61 eV (5.2 across c and 3.2 along c). The plasmon is given for light polarised across c, where the crystal conducts best. That polarisation's ε₁ first rises through zero at 2.78 eV, but with an ε₂ of 8.3 that is too damped to count as a plasmon. The lowest zero that is sharp, or has little loss, is the plasmon at 14.05 eV.", "Up to 8 eV, the mean ε₂ of the transitions between bands has a local peak of 10 at 4.4 eV. For light polarised across c, the ε₂ of the transitions between bands is already over 1 at 0.3 eV, the lowest energy that is looked at, so no onset is given. A clear window, in which it stays under 1 just above the plasmon, is looked for only where the plasmon lies under 5 eV.", "At 633 nm, depending on the polarisation, it reflects 54% across c and 49% along c, a contrast of 5 points.", "The absorption of a small sphere of it in water has no strong, clear peak between 0.5 and 5 eV, but rises to 48 μm² per μm³ by 5 eV. The sphere's plasmon needs ε₁ near −3.5 and a small ε₂.", "From 4.94 eV to 6.09 eV, ε₁ is negative for one polarisation and positive for another, and that is the widest of several such stretches. But to count as hyperbolic it has to be larger in size than ε₂ in both, and no such range is 0.05 eV wide. Within that stretch it comes nearest at 5.54 eV, where ε is −1.5 + 9.2i across c and 1.3 + 7.8i along c."]}, "run_times": {"this_property": ["r²SCAN single point with independent-particle optics (8 atoms, 500 k-points, 134 bands, k·p interpolation between the k-points): 93 s on 4 vCPUs (AMD EPYC)."]}}